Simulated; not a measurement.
{"formula": "CdZn3S4", "space_group": "P-43m", "property": "refractive index and optical absorption", "method": {"name": "r²SCAN by independent particles, moved to HSE06's gap, without excitons, local fields, phonons or spin–orbit coupling", "program": "dft", "known_error": "In our tests on 54 crystals with direct gaps over 1.2 eV, it missed the refractive index measured below the gap by 3% on average, while Abbe numbers were about a quarter too high, and absorption near the edge was often only half the measured."}, "notes": ["The onsets share the error of HSE06's gap. In our tests on 150 semiconductors to which it gave 1 to 4 eV, HSE06 missed the measured gap by 0.3 eV on average, and was up to about 1 eV too narrow in ionic ones.", "The remaining notes are on the crystal's structure and ground state.", "The gap in r²SCAN is typically 20 to 30% too narrow, by our tests."], "values": {"refractive_index_at_long_wavelengths": 2.29, "electronic_permittivity": 5.24, "refractive_index_at_589_nm": 2.39, "abbe_number": 15, "onset_of_direct_absorption_at_1_per_μm_eV": 2.96, "onset_above_band_gap_eV": 0.02, "onset_of_direct_absorption_at_10_per_μm_eV": 4.14, "direct_absorption_at_589_nm_per_μm": 0, "efficiency_of_an_ideal_solar_cell_0.5_μm_thick_by_direct_absorption_percent": 4.9}, "structure": {"cell": {"a": 5.511}, "sites": [["Cd", "1a", 0, 0, 0], ["Zn", "3c", 0, 0.5, 0.5], ["S", "4e", 0.2625, 0.2625, 0.2625]], "relaxed_in": "r²SCAN", "starting_structure": "a calculated one from the Materials Project"}, "ground_state": {"method": "r²SCAN", "program": "dft", "energy_above_hull_meV_per_atom": 18, "magnetic_order": "none"}, "notes_on_the_results": {"notes": ["Every transition is moved up by 0.65 eV, which makes the least direct gap 2.94 eV, as in HSE06. That is also its band gap.", "The transition across r²SCAN's least direct gap, at Γ, is allowed: its Kane energy 2|p|²/m is 9.9 eV, as a mean over polarisations. That is summed over the 3 transitions within about 0.03 eV of the lowest.", "Up to 10 eV, the mean ε₂, smoothed, has peaks of 13 at 7.0 eV and 8.8 at 8.5 eV.", "Sunlight (AM1.5G) offers 2.2 mA/cm² above the band gap of 2.94 eV, of which a film 500 nm thick on a mirror, with no reflection at its front, absorbs 2.0. With only the radiative loss of a perfect absorber with that gap, a film's efficiency would be 4.9%."]}, "run_times": {"this_property": ["HSE06 single point with band energies (8 atoms, 54 k-points, bands at 1 k-point): 12 s on 16 vCPUs (AMD EPYC).", "r²SCAN single point with independent-particle optics, 2 runs (8 atoms, 5×5×5 k-mesh): 7 s (1 k-point for the optics, 14 empty bands) and 44 s (33 empty bands) on 4 vCPUs (AMD EPYC).", "Together these used 6.6 vCPU-minutes."]}}